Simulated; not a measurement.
{"material": "amorphous Si₀.₆Hf₀.₄O₂ on GaN", "family": "amorphous insulators on GaN and silicon carbide", "design": {"channel": "GaN", "host": "Si", "guest": "Hf", "share": 0.4, "nitrogen": 0}, "what": "one periodic stack of amorphous Si₀.₆Hf₀.₄O₂ and GaN(0001), with two interfaces", "formula": "Ga120Hf15H18N120O85Si23", "method": "Quenched from the melt with the learned potential PET-MAD, and partly relaxed in r²SCAN with the channel's inner planes held. The barriers use this stack's line-up, HSE06 edges for the channel, and dielectric-dependent PBE0 edges for the vibrating glass. The channel is two mirrored halves, whose backs are capped with hydrogen and face each other across a gap.", "check_against_measurements": {"summary": "Barriers for holes were compared with 18 photoemission values from three groups, mostly of simple oxides on GaN. A change of insulator within one group's values was 0.63 eV off, against 1.03 eV for predicting no change, but among the metal oxides alone it was hardly better than predicting no change. Barriers for electrons failed the same check (1.6 eV off, no better than no change), and oxynitrides, the interface's own dipole and the other properties are unchecked.", "properties": {"barrier for holes": {"bar": "missed, with an error in a change of 0.63 eV, where 0.5 was allowed and predicting no change gives 1.03", "least_change_taken_as_resolved": "0.65 eV"}}, "failed": {"barrier for electrons": "an error in a change of 1.63 eV, against a bar of 0.50 and 1.60 for predicting no change"}}, "known_limit": "Against 12 measured cases on GaN and SiC, ten of this method's conduction edges were within about 0.8 eV, as often high as low. MgO's was about 3 eV too low, and that of an oxide of Al and Ti 1.5 eV too high. So a change in the barrier for electrons between insulators was no better than predicting none.", "caveats": ["By our own rule, a cell is partly crystallised if its cations' strongest Bragg peak is over half a perfect crystal's. Glassy ones have 0.15 to 0.4 of it, and some lie between.", "The hybrid's gaps of these glasses can miss those of real films by about 2 eV either way. Silica's is 9.9 eV against a measured 8.9 (Afanas'ev and Stesmans, 2000), and MgO's barriers on GaN are 2.3 eV for holes and 0.1 for electrons, against a measured 1.2 and 2.8 (Supardan and colleagues, 2019)."], "against_photoemission": "This very pair wasn't compared. In the check's SiO₂ on GaN, the barrier for holes is within 0.1 eV of the median of 2 series of measurements (whose values span 1.2 eV). This design may miss by another amount.", "quench_ps": 13.8, "partly_crystallised": false, "strongest_bragg_peak_of_the_cations": 0.212, "barriers_ev": {"electrons": 2.591, "holes": 2.235}, "r2scan_gap_at_one_k_point_ev": 1.931, "largest_force_left_ev_angstrom": 0.061, "structure_from_learned_potential": {"lattice_angstrom": [[9.567, 5.524, 0.0], [-9.567, 5.524, 0.0], [0.0, 0.0, 47.33]], "sites_fractional": [["Ga", 0.9894, 0.498, 0.594], ["Ga", 0.164, 0.8417, 0.5956], ["Ga", 0.0064, 0.0032, 0.5949], ["Ga", 0.1536, 0.3179, 0.5985], ["Ga", 0.3202, 0.6778, 0.5923], ["Ga", 0.333, 0.1722, 0.5924], ["Ga", 0.4895, 0.4983, 0.593], ["Ga", 0.6655, 0.8306, 0.5923], ["Ga", 0.5004, 0.0042, 0.5892], ["Ga", 0.6632, 0.3305, 0.5901], ["Ga", 0.8298, 0.6655, 0.5895], ["Ga", 0.842, 0.1601, 0.596], ["N", 0.1522, 0.6656, 0.5793], ["N", 0.3321, 0.0039, 0.5791], ["N", 0.1688, 0.1705, 0.5784], ["N", 0.3225, 0.5027, 0.5829], ["N", 0.4967, 0.8319, 0.5801], ["N", 0.4979, 0.3381, 0.5791], ["N", 0.658, 0.6604, 0.5792], ["N", 0.8286, 0.9926, 0.579], ["N", 0.6715, 0.1651, 0.5784], ["N", 0.8276, 0.4979, 0.578], ["N", 0.9936, 0.8301, 0.5781], ["N", 0.9987, 0.3351, 0.5818], ["Ga", 0.1637, 0.6666, 0.5383], ["Ga", 0.3318, 0.0003, 0.538], ["Ga", 0.1662, 0.1674, 0.5382], ["Ga", 0.3302, 0.4991, 0.5395], ["Ga", 0.5, 0.8327, 0.5378], ["Ga", 0.4991, 0.3337, 0.5378], ["Ga", 0.6653, 0.6656, 0.5377], ["Ga", 0.8337, 1.0, 0.5385], ["Ga", 0.6689, 0.1666, 0.5378], ["Ga", 0.8335, 0.4998, 0.5373], ["Ga", 0.0002, 0.8342, 0.5378], ["Ga", 0.0002, 0.3332, 0.5397], ["N", 0.0, 0.5, 0.5244], ["N", 0.1667, 0.8333, 0.5244], ["N", 0.0, 0.0, 0.5244], ["N", 0.1667, 0.3333, 0.5244], ["N", 0.3333, 0.6667, 0.5244], ["N", 0.3333, 0.1667, 0.5244], ["N", 0.5, 0.5, 0.5244], ["N", 0.6667, 0.8333, 0.5244], ["N", 0.5, 0.0, 0.5244], ["N", 0.6667, 0.3333, 0.5244], ["N", 0.8333, 0.6667, 0.5244], ["N", 0.8333, 0.1667, 0.5244], ["Ga", 0.0, 0.5, 0.4831], ["Ga", 0.1667, 0.8333, 0.4831], ["Ga", 0.0, 0.0, 0.4831], ["Ga", 0.1667, 0.3333, 0.4831], ["Ga", 0.3333, 0.6667, 0.4831], ["Ga", 0.3333, 0.1667, 0.4831], ["Ga", 0.5, 0.5, 0.4831], ["Ga", 0.6667, 0.8333, 0.4831], ["Ga", 0.5, 0.0, 0.4831], ["Ga", 0.6667, 0.3333, 0.4831], ["Ga", 0.8333, 0.6667, 0.4831], ["Ga", 0.8333, 0.1667, 0.4831], ["N", 0.1667, 0.6667, 0.4695], ["N", 0.3333, 1.0, 0.4695], ["N", 0.1667, 0.1667, 0.4695], ["N", 0.3333, 0.5, 0.4695], ["N", 0.5, 0.8333, 0.4695], ["N", 0.5, 0.3333, 0.4695], ["N", 0.6667, 0.6667, 0.4695], ["N", 0.8333, 1.0, 0.4695], ["N", 0.6667, 0.1667, 0.4695], ["N", 0.8333, 0.5, 0.4695], ["N", 0.0, 0.8333, 0.4695], ["N", 1.0, 0.3333, 0.4695], ["Ga", 0.1667, 0.6667, 0.4282], ["Ga", 0.3333, 1.0, 0.4282], ["Ga", 0.1667, 0.1667, 0.4282], ["Ga", 0.3333, 0.5, 0.4282], ["Ga", 0.5, 0.8333, 0.4282], ["Ga", 0.5, 0.3333, 0.4282], ["Ga", 0.6667, 0.6667, 0.4282], ["Ga", 0.8333, 1.0, 0.4282], ["Ga", 0.6667, 0.1667, 0.4282], ["Ga", 0.8333, 0.5, 0.4282], ["Ga", 0.0, 0.8333, 0.4282], ["Ga", 1.0, 0.3333, 0.4282], ["N", 0.0, 0.5, 0.4147], ["N", 0.1667, 0.8333, 0.4147], ["N", 0.0, 0.0, 0.4147], ["N", 0.1667, 0.3333, 0.4147], ["N", 0.3333, 0.6667, 0.4147], ["N", 0.3333, 0.1667, 0.4147], ["N", 0.5, 0.5, 0.4147], ["N", 0.6667, 0.8333, 0.4147], ["N", 0.5, 0.0, 0.4147], ["N", 0.6667, 0.3333, 0.4147], ["N", 0.8333, 0.6667, 0.4147], ["N", 0.8333, 0.1667, 0.4147], ["Ga", 0.0, 0.5, 0.3733], ["Ga", 0.1667, 0.8333, 0.3733], ["Ga", 0.0, 0.0, 0.3733], ["Ga", 0.1667, 0.3333, 0.3733], ["Ga", 0.3333, 0.6667, 0.3733], ["Ga", 0.3333, 0.1667, 0.3733], ["Ga", 0.5, 0.5, 0.3733], ["Ga", 0.6667, 0.8333, 0.3733], ["Ga", 0.5, 0.0, 0.3733], ["Ga", 0.6667, 0.3333, 0.3733], ["Ga", 0.8333, 0.6667, 0.3733], ["Ga", 0.8333, 0.1667, 0.3733], ["N", 0.1667, 0.6667, 0.3598], ["N", 0.3333, 1.0, 0.3598], ["N", 0.1667, 0.1667, 0.3598], ["N", 0.3333, 0.5, 0.3598], ["N", 0.5, 0.8333, 0.3598], ["N", 0.5, 0.3333, 0.3598], ["N", 0.6667, 0.6667, 0.3598], ["N", 0.8333, 1.0, 0.3598], ["N", 0.6667, 0.1667, 0.3598], ["N", 0.8333, 0.5, 0.3598], ["N", 0.0, 0.8333, 0.3598], ["N", 1.0, 0.3333, 0.3598], ["H", 0.3333, 1.0, 0.3382], ["H", 0.1667, 0.1667, 0.3382], ["H", 0.3333, 0.5, 0.3382], ["H", 0.5, 0.8333, 0.3382], ["H", 0.6667, 0.6667, 0.3382], ["H", 0.6667, 0.1667, 0.3382], ["H", 0.8333, 0.5, 0.3382], ["H", 0.0, 0.8333, 0.3382], ["H", 1.0, 0.3333, 0.3382], ["Ga", 0.0007, 0.5023, 0.9983], ["Ga", 0.1689, 0.84, 0.001], ["Ga", 0.0079, 0.0138, 0.0014], ["Ga", 0.1693, 0.3384, 0.9997], ["Ga", 0.338, 0.6679, 0.9998], ["Ga", 0.3396, 0.1728, 0.0028], ["Ga", 0.5086, 0.5035, 0.0009], ["Ga", 0.671, 0.835, 0.0015], ["Ga", 0.4968, 0.9967, 0.0037], ["Ga", 0.6748, 0.332, 1.0], ["Ga", 0.8386, 0.6766, 0.0006], ["Ga", 0.8237, 0.1638, 0.9973], ["N", 0.1679, 0.6698, 0.0121], ["N", 0.3312, 0.0011, 0.0161], ["N", 0.1746, 0.1772, 0.0147], ["N", 0.3385, 0.5004, 0.0134], ["N", 0.5035, 0.8311, 0.014], ["N", 0.5108, 0.3381, 0.0138], ["N", 0.6724, 0.6722, 0.0147], ["N", 0.8356, 0.0027, 0.0139], ["N", 0.6638, 0.1619, 0.0149], ["N", 0.8382, 0.5085, 0.0124], ["N", 0.0039, 0.8416, 0.0135], ["N", 0.9959, 0.3324, 0.0117], ["Ga", 0.1666, 0.6668, 0.0543], ["Ga", 0.3327, 0.9999, 0.0562], ["Ga", 0.1678, 0.1684, 0.0555], ["Ga", 0.3339, 0.4995, 0.0547], ["Ga", 0.5004, 0.8323, 0.0553], ["Ga", 0.5021, 0.3342, 0.055], ["Ga", 0.6675, 0.6676, 0.0555], ["Ga", 0.8335, 0.0007, 0.0549], ["Ga", 0.6672, 0.1663, 0.0554], ["Ga", 0.8342, 0.5012, 0.0544], ["Ga", 0.0006, 0.8345, 0.055], ["Ga", 0.9987, 0.3326, 0.0538], ["N", 0.0, 0.5, 0.0684], ["N", 0.1667, 0.8333, 0.0684], ["N", 0.0, 0.0, 0.0684], ["N", 0.1667, 0.3333, 0.0684], ["N", 0.3333, 0.6667, 0.0684], ["N", 0.3333, 0.1667, 0.0684], ["N", 0.5, 0.5, 0.0684], ["N", 0.6667, 0.8333, 0.0684], ["N", 0.5, 0.0, 0.0684], ["N", 0.6667, 0.3333, 0.0684], ["N", 0.8333, 0.6667, 0.0684], ["N", 0.8333, 0.1667, 0.0684], ["Ga", 0.0, 0.5, 0.1097], ["Ga", 0.1667, 0.8333, 0.1097], ["Ga", 0.0, 0.0, 0.1097], ["Ga", 0.1667, 0.3333, 0.1097], ["Ga", 0.3333, 0.6667, 0.1097], ["Ga", 0.3333, 0.1667, 0.1097], ["Ga", 0.5, 0.5, 0.1097], ["Ga", 0.6667, 0.8333, 0.1097], ["Ga", 0.5, 0.0, 0.1097], ["Ga", 0.6667, 0.3333, 0.1097], ["Ga", 0.8333, 0.6667, 0.1097], ["Ga", 0.8333, 0.1667, 0.1097], ["N", 0.1667, 0.6667, 0.1233], ["N", 0.3333, 1.0, 0.1233], ["N", 0.1667, 0.1667, 0.1233], ["N", 0.3333, 0.5, 0.1233], ["N", 0.5, 0.8333, 0.1233], ["N", 0.5, 0.3333, 0.1233], ["N", 0.6667, 0.6667, 0.1233], ["N", 0.8333, 1.0, 0.1233], ["N", 0.6667, 0.1667, 0.1233], ["N", 0.8333, 0.5, 0.1233], ["N", 0.0, 0.8333, 0.1233], ["N", 1.0, 0.3333, 0.1233], ["Ga", 0.1667, 0.6667, 0.1646], ["Ga", 0.3333, 1.0, 0.1646], ["Ga", 0.1667, 0.1667, 0.1646], ["Ga", 0.3333, 0.5, 0.1646], ["Ga", 0.5, 0.8333, 0.1646], ["Ga", 0.5, 0.3333, 0.1646], ["Ga", 0.6667, 0.6667, 0.1646], ["Ga", 0.8333, 1.0, 0.1646], ["Ga", 0.6667, 0.1667, 0.1646], ["Ga", 0.8333, 0.5, 0.1646], ["Ga", 0.0, 0.8333, 0.1646], ["Ga", 1.0, 0.3333, 0.1646], ["N", 0.0, 0.5, 0.1781], ["N", 0.1667, 0.8333, 0.1781], ["N", 0.0, 0.0, 0.1781], ["N", 0.1667, 0.3333, 0.1781], ["N", 0.3333, 0.6667, 0.1781], ["N", 0.3333, 0.1667, 0.1781], ["N", 0.5, 0.5, 0.1781], ["N", 0.6667, 0.8333, 0.1781], ["N", 0.5, 0.0, 0.1781], ["N", 0.6667, 0.3333, 0.1781], ["N", 0.8333, 0.6667, 0.1781], ["N", 0.8333, 0.1667, 0.1781], ["Ga", 0.0, 0.5, 0.2195], ["Ga", 0.1667, 0.8333, 0.2195], ["Ga", 0.0, 0.0, 0.2195], ["Ga", 0.1667, 0.3333, 0.2195], ["Ga", 0.3333, 0.6667, 0.2195], ["Ga", 0.3333, 0.1667, 0.2195], ["Ga", 0.5, 0.5, 0.2195], ["Ga", 0.6667, 0.8333, 0.2195], ["Ga", 0.5, 0.0, 0.2195], ["Ga", 0.6667, 0.3333, 0.2195], ["Ga", 0.8333, 0.6667, 0.2195], ["Ga", 0.8333, 0.1667, 0.2195], ["N", 0.1667, 0.6667, 0.233], ["N", 0.3333, 1.0, 0.233], ["N", 0.1667, 0.1667, 0.233], ["N", 0.3333, 0.5, 0.233], ["N", 0.5, 0.8333, 0.233], ["N", 0.5, 0.3333, 0.233], ["N", 0.6667, 0.6667, 0.233], ["N", 0.8333, 1.0, 0.233], ["N", 0.6667, 0.1667, 0.233], ["N", 0.8333, 0.5, 0.233], ["N", 0.0, 0.8333, 0.233], ["N", 1.0, 0.3333, 0.233], ["H", 0.3333, 1.0, 0.2546], ["H", 0.1667, 0.1667, 0.2546], ["H", 0.3333, 0.5, 0.2546], ["H", 0.5, 0.8333, 0.2546], ["H", 0.6667, 0.6667, 0.2546], ["H", 0.6667, 0.1667, 0.2546], ["H", 0.8333, 0.5, 0.2546], ["H", 0.0, 0.8333, 0.2546], ["H", 1.0, 0.3333, 0.2546], ["O", 0.0121, 0.6459, 0.8494], ["O", 0.8005, 0.1744, 0.6347], ["Si", 0.2078, 0.1674, 0.7796], ["O", 0.1243, 0.7755, 0.7238], ["O", 0.821, 0.5203, 0.7257], ["Si", 0.094, 0.3509, 0.7851], ["Si", 0.4843, 0.257, 0.805], ["O", 0.3713, 0.1626, 0.9653], ["O", 0.3239, 0.1468, 0.7968], ["O", 0.0286, 0.2932, 0.7541], ["Si", 0.7367, 0.9527, 0.939], ["O", 0.5706, 0.746, 0.6855], ["O", 0.2549, 0.7414, 0.7634], ["O", 0.4715, 0.3145, 0.8915], ["Si", 0.7297, 0.8712, 0.6979], ["Si", 0.3477, 0.0144, 0.9548], ["Hf", 0.6631, 0.7602, 0.7629], ["Hf", 0.8756, 0.6487, 0.8247], ["O", 0.9227, 0.2872, 0.9273], ["O", 0.9943, 0.1321, 0.6206], ["O", 0.3318, 0.6002, 0.6621], ["O", 0.4777, 0.3772, 0.8247], ["O", 0.2772, 0.7333, 0.9127], ["O", 0.7804, 0.4329, 0.9203], ["O", 0.0822, 0.5199, 0.7282], ["O", 0.5375, 0.2995, 0.7189], ["Hf", 0.9867, 0.1667, 0.6627], ["O", 0.702, 0.8847, 0.7301], ["Si", 0.5747, 0.5443, 0.8267], ["O", 0.832, 0.2902, 0.722], ["O", 0.9466, 0.8467, 0.8217], ["O", 0.4744, 0.7147, 0.7754], ["Si", 0.6592, 0.1789, 0.6422], ["O", 0.8772, 0.5545, 0.7904], ["Si", 0.371, 0.9187, 0.648], ["O", 0.107, 0.9425, 0.6236], ["O", 0.4864, 0.6171, 0.8341], ["O", 0.6955, 0.5799, 0.8515], ["O", 0.6774, 0.8046, 0.6307], ["O", 0.5546, 0.5406, 0.7455], ["O", 0.4819, 0.5091, 0.636], ["Hf", 0.9315, 0.7156, 0.7129], ["O", 0.3252, 0.7218, 0.8176], ["Si", 0.1214, 0.4232, 0.8781], ["Hf", 0.6701, 0.6629, 0.6535], ["Hf", 0.3288, 0.1142, 0.8907], ["O", 0.541, 0.1777, 0.825], ["O", 0.1121, 0.0886, 0.6696], ["O", 0.4524, 0.7885, 0.8661], ["O", 0.5836, 0.3317, 0.7786], ["Si", 0.8588, 0.3793, 0.9407], ["O", 0.5721, 0.5257, 0.9644], ["O", 0.9726, 0.3163, 0.8085], ["O", 0.0449, 0.3016, 0.6958], ["Si", 0.3356, 0.4561, 0.6558], ["O", 0.6512, 0.3055, 0.628], ["O", 0.8281, 0.7294, 0.7493], ["O", 0.5165, 0.031, 0.6301], ["O", 0.2662, 0.2295, 0.7484], ["Hf", 0.1852, 0.5403, 0.9343], ["O", 0.1541, 0.0849, 0.9118], ["O", 0.9442, 0.0786, 0.8281], ["O", 0.7642, 0.3057, 0.9686], ["O", 0.3721, 0.4116, 0.6859], ["Si", 0.9173, 0.2061, 0.8346], ["Si", 0.3204, 0.6761, 0.7846], ["Hf", 0.1204, 0.7228, 0.8835], ["Si", 0.3778, 0.6654, 0.8435], ["O", 0.8753, 0.9695, 0.9221], ["O", 0.2914, 0.9901, 0.6626], ["O", 0.6732, 0.6131, 0.7989], ["O", 0.4315, 0.8684, 0.6729], ["O", 0.1815, 0.3795, 0.9065], ["O", 0.2683, 0.9219, 0.8743], ["O", 0.9625, 0.5126, 0.6324], ["Si", 0.1965, 0.6844, 0.7318], ["O", 0.7992, 0.7718, 0.6893], ["O", 0.7818, 0.9051, 0.79], ["O", 0.1783, 0.8927, 0.9607], ["O", 0.0083, 0.2825, 0.8631], ["O", 0.1922, 0.3575, 0.6391], ["O", 0.3236, 0.6366, 0.9624], ["Si", 0.9978, 0.3497, 0.7243], ["O", 0.8054, 0.0782, 0.9617], ["O", 0.2078, 0.5121, 0.7839], ["O", 0.1833, 0.2809, 0.7965], ["O", 0.0572, 0.0261, 0.781], ["Hf", 0.7086, 0.3366, 0.7004], ["O", 0.8162, 0.0133, 0.681], ["Si", 0.4105, 0.7246, 0.6847], ["O", 0.3223, 0.1948, 0.6307], ["Hf", 0.0159, 0.9, 0.9349], ["O", 0.0658, 0.5167, 0.8945], ["O", 0.6385, 0.1736, 0.6754], ["O", 0.6187, 0.9432, 0.9186], ["Hf", 0.4154, 0.3728, 0.7249], ["O", 0.756, 0.153, 0.8424], ["O", 0.4473, 0.9601, 0.9668], ["Hf", 0.4549, 0.9091, 0.8959], ["Si", 0.6438, 0.2003, 0.8514], ["O", 0.1513, 0.345, 0.9606], ["O", 0.8482, 0.7245, 0.9605], ["O", 0.7232, 0.3595, 0.8624], ["Hf", 0.7284, 0.5168, 0.7631], ["O", 0.994, 0.6918, 0.6739], ["O", 0.668, 0.8013, 0.9579], ["O", 0.0088, 0.5126, 0.9565], ["O", 0.2451, 0.5283, 0.8575], ["Hf", 0.042, 0.1971, 0.9326], ["Si", 0.2058, 0.0584, 0.6475], ["Si", 0.8921, 0.5804, 0.6512], ["O", 0.0058, 0.7653, 0.9073], ["Hf", 0.6683, 0.4616, 0.8903], ["O", 0.283, 0.8028, 0.6241], ["Si", 0.9315, 0.9646, 0.8045], ["Si", 0.6845, 0.6587, 0.9471], ["O", 0.5385, 0.1001, 0.8765], ["O", 0.3332, 0.6991, 0.7145], ["O", 0.8216, 0.6537, 0.6303], ["O", 0.045, 0.0567, 0.9635], ["O", 0.6802, 0.6287, 0.9143], ["O", 0.7489, 0.4877, 0.6705], ["O", 0.3824, 0.0311, 0.9214]]}, "structure_after_r2scan": {"lattice_angstrom": [[9.567, 5.524, 0.0], [-9.567, 5.524, 0.0], [0.0, 0.0, 47.33]], "sites_fractional": [["Ga", 0.9926, 0.4976, 0.5936], ["Ga", 0.1657, 0.8401, 0.5948], ["Ga", 0.0092, 0.0024, 0.5947], ["Ga", 0.1567, 0.3174, 0.5983], ["Ga", 0.3226, 0.6783, 0.5928], ["Ga", 0.3354, 0.1705, 0.5923], ["Ga", 0.4918, 0.4983, 0.5929], ["Ga", 0.6689, 0.8303, 0.5923], ["Ga", 0.5025, 0.0028, 0.5885], ["Ga", 0.6652, 0.3298, 0.59], ["Ga", 0.8321, 0.6643, 0.5897], ["Ga", 0.8422, 0.1594, 0.5952], ["N", 0.1546, 0.6655, 0.5789], ["N", 0.334, 0.0022, 0.5789], ["N", 0.1716, 0.1697, 0.5783], ["N", 0.3248, 0.5029, 0.5829], ["N", 0.4998, 0.8312, 0.5799], ["N", 0.4996, 0.3375, 0.5791], ["N", 0.6607, 0.6597, 0.5792], ["N", 0.8313, 0.9929, 0.5789], ["N", 0.6728, 0.1649, 0.5779], ["N", 0.8299, 0.4972, 0.5781], ["N", 0.9945, 0.8297, 0.578], ["N", 0.0011, 0.3338, 0.5817], ["Ga", 0.1641, 0.6666, 0.5381], ["Ga", 0.332, 0.0002, 0.5378], ["Ga", 0.1667, 0.1674, 0.5382], ["Ga", 0.3305, 0.4994, 0.5396], ["Ga", 0.5004, 0.8324, 0.5379], ["Ga", 0.4993, 0.3337, 0.5379], ["Ga", 0.6657, 0.6655, 0.5378], ["Ga", 0.8338, 0.9998, 0.5384], ["Ga", 0.669, 0.1667, 0.5375], ["Ga", 0.8338, 0.4999, 0.5374], ["Ga", 1.0, 0.8341, 0.5377], ["Ga", 0.0007, 0.3331, 0.5396], ["N", 0.0, 0.5, 0.5244], ["N", 0.1667, 0.8333, 0.5244], ["N", 0.0, 0.0, 0.5244], ["N", 0.1667, 0.3333, 0.5244], ["N", 0.3333, 0.6667, 0.5244], ["N", 0.3333, 0.1667, 0.5244], ["N", 0.5, 0.5, 0.5244], ["N", 0.6667, 0.8333, 0.5244], ["N", 0.5, 0.0, 0.5244], ["N", 0.6667, 0.3333, 0.5244], ["N", 0.8333, 0.6667, 0.5244], ["N", 0.8333, 0.1667, 0.5244], ["Ga", 0.0, 0.5, 0.4831], ["Ga", 0.1667, 0.8333, 0.4831], ["Ga", 0.0, 0.0, 0.4831], ["Ga", 0.1667, 0.3333, 0.4831], ["Ga", 0.3333, 0.6667, 0.4831], ["Ga", 0.3333, 0.1667, 0.4831], ["Ga", 0.5, 0.5, 0.4831], ["Ga", 0.6667, 0.8333, 0.4831], ["Ga", 0.5, 0.0, 0.4831], ["Ga", 0.6667, 0.3333, 0.4831], ["Ga", 0.8333, 0.6667, 0.4831], ["Ga", 0.8333, 0.1667, 0.4831], ["N", 0.1667, 0.6667, 0.4695], ["N", 0.3333, 1.0, 0.4695], ["N", 0.1667, 0.1667, 0.4695], ["N", 0.3333, 0.5, 0.4695], ["N", 0.5, 0.8333, 0.4695], ["N", 0.5, 0.3333, 0.4695], ["N", 0.6667, 0.6667, 0.4695], ["N", 0.8333, 1.0, 0.4695], ["N", 0.6667, 0.1667, 0.4695], ["N", 0.8333, 0.5, 0.4695], ["N", 0.0, 0.8333, 0.4695], ["N", 1.0, 0.3333, 0.4695], ["Ga", 0.1667, 0.6667, 0.4282], ["Ga", 0.3333, 1.0, 0.4282], ["Ga", 0.1667, 0.1667, 0.4282], ["Ga", 0.3333, 0.5, 0.4282], ["Ga", 0.5, 0.8333, 0.4282], ["Ga", 0.5, 0.3333, 0.4282], ["Ga", 0.6667, 0.6667, 0.4282], ["Ga", 0.8333, 1.0, 0.4282], ["Ga", 0.6667, 0.1667, 0.4282], ["Ga", 0.8333, 0.5, 0.4282], ["Ga", 0.0, 0.8333, 0.4282], ["Ga", 1.0, 0.3333, 0.4282], ["N", 0.0, 0.5, 0.4147], ["N", 0.1667, 0.8333, 0.4147], ["N", 0.0, 0.0, 0.4147], ["N", 0.1667, 0.3333, 0.4147], ["N", 0.3333, 0.6667, 0.4147], ["N", 0.3333, 0.1667, 0.4147], ["N", 0.5, 0.5, 0.4147], ["N", 0.6667, 0.8333, 0.4147], ["N", 0.5, 0.0, 0.4147], ["N", 0.6667, 0.3333, 0.4147], ["N", 0.8333, 0.6667, 0.4147], ["N", 0.8333, 0.1667, 0.4147], ["Ga", 0.0, 0.5, 0.3733], ["Ga", 0.1667, 0.8333, 0.3733], ["Ga", 0.0, 0.0, 0.3733], ["Ga", 0.1667, 0.3333, 0.3733], ["Ga", 0.3333, 0.6667, 0.3733], ["Ga", 0.3333, 0.1667, 0.3733], ["Ga", 0.5, 0.5, 0.3733], ["Ga", 0.6667, 0.8333, 0.3733], ["Ga", 0.5, 0.0, 0.3733], ["Ga", 0.6667, 0.3333, 0.3733], ["Ga", 0.8333, 0.6667, 0.3733], ["Ga", 0.8333, 0.1667, 0.3733], ["N", 0.1667, 0.6667, 0.3598], ["N", 0.3333, 1.0, 0.3598], ["N", 0.1667, 0.1667, 0.3598], ["N", 0.3333, 0.5, 0.3598], ["N", 0.5, 0.8333, 0.3598], ["N", 0.5, 0.3333, 0.3598], ["N", 0.6667, 0.6667, 0.3598], ["N", 0.8333, 1.0, 0.3598], ["N", 0.6667, 0.1667, 0.3598], ["N", 0.8333, 0.5, 0.3598], ["N", 0.0, 0.8333, 0.3598], ["N", 1.0, 0.3333, 0.3598], ["H", 0.3333, 1.0, 0.3382], ["H", 0.1667, 0.1667, 0.3382], ["H", 0.3333, 0.5, 0.3382], ["H", 0.5, 0.8333, 0.3382], ["H", 0.6667, 0.6667, 0.3382], ["H", 0.6667, 0.1667, 0.3382], ["H", 0.8333, 0.5, 0.3382], ["H", 0.0, 0.8333, 0.3382], ["H", 1.0, 0.3333, 0.3382], ["Ga", 0.0006, 0.4988, 0.9976], ["Ga", 0.1675, 0.8376, 0.0009], ["Ga", 0.0096, 0.0134, 0.0019], ["Ga", 0.1707, 0.3368, 0.9987], ["Ga", 0.3387, 0.6672, 0.9999], ["Ga", 0.3405, 0.1713, 0.0015], ["Ga", 0.5103, 0.5033, 0.9997], ["Ga", 0.6765, 0.8524, 0.0006], ["Ga", 0.4942, 0.994, 0.0031], ["Ga", 0.6742, 0.3274, 0.0], ["Ga", 0.8345, 0.6744, 0.9997], ["Ga", 0.8181, 0.1599, 0.9975], ["N", 0.1663, 0.6673, 0.0118], ["N", 0.3293, 0.9995, 0.0158], ["N", 0.1773, 0.1771, 0.0143], ["N", 0.3397, 0.4992, 0.0129], ["N", 0.5021, 0.8309, 0.0144], ["N", 0.5107, 0.3364, 0.0134], ["N", 0.6717, 0.679, 0.0129], ["N", 0.8445, 0.0106, 0.0155], ["N", 0.6597, 0.1581, 0.0157], ["N", 0.8369, 0.5058, 0.0114], ["N", 0.0015, 0.8382, 0.013], ["N", 0.9971, 0.331, 0.0112], ["Ga", 0.1663, 0.6665, 0.0542], ["Ga", 0.3327, 0.0001, 0.056], ["Ga", 0.1684, 0.1688, 0.0551], ["Ga", 0.3341, 0.4992, 0.0543], ["Ga", 0.5003, 0.8325, 0.0553], ["Ga", 0.5016, 0.3336, 0.0547], ["Ga", 0.6672, 0.6688, 0.0545], ["Ga", 0.8347, 0.0018, 0.0556], ["Ga", 0.6663, 0.1655, 0.0558], ["Ga", 0.8341, 0.5009, 0.0541], ["Ga", 0.0001, 0.8341, 0.0548], ["Ga", 0.999, 0.332, 0.0535], ["N", 0.0, 0.5, 0.0684], ["N", 0.1667, 0.8333, 0.0684], ["N", 0.0, 0.0, 0.0684], ["N", 0.1667, 0.3333, 0.0684], ["N", 0.3333, 0.6667, 0.0684], ["N", 0.3333, 0.1667, 0.0684], ["N", 0.5, 0.5, 0.0684], ["N", 0.6667, 0.8333, 0.0684], ["N", 0.5, 0.0, 0.0684], ["N", 0.6667, 0.3333, 0.0684], ["N", 0.8333, 0.6667, 0.0684], ["N", 0.8333, 0.1667, 0.0684], ["Ga", 0.0, 0.5, 0.1097], ["Ga", 0.1667, 0.8333, 0.1097], ["Ga", 0.0, 0.0, 0.1097], ["Ga", 0.1667, 0.3333, 0.1097], ["Ga", 0.3333, 0.6667, 0.1097], ["Ga", 0.3333, 0.1667, 0.1097], ["Ga", 0.5, 0.5, 0.1097], ["Ga", 0.6667, 0.8333, 0.1097], ["Ga", 0.5, 0.0, 0.1097], ["Ga", 0.6667, 0.3333, 0.1097], ["Ga", 0.8333, 0.6667, 0.1097], ["Ga", 0.8333, 0.1667, 0.1097], ["N", 0.1667, 0.6667, 0.1233], ["N", 0.3333, 1.0, 0.1233], ["N", 0.1667, 0.1667, 0.1233], ["N", 0.3333, 0.5, 0.1233], ["N", 0.5, 0.8333, 0.1233], ["N", 0.5, 0.3333, 0.1233], ["N", 0.6667, 0.6667, 0.1233], ["N", 0.8333, 1.0, 0.1233], ["N", 0.6667, 0.1667, 0.1233], ["N", 0.8333, 0.5, 0.1233], ["N", 0.0, 0.8333, 0.1233], ["N", 1.0, 0.3333, 0.1233], ["Ga", 0.1667, 0.6667, 0.1646], ["Ga", 0.3333, 1.0, 0.1646], ["Ga", 0.1667, 0.1667, 0.1646], ["Ga", 0.3333, 0.5, 0.1646], ["Ga", 0.5, 0.8333, 0.1646], ["Ga", 0.5, 0.3333, 0.1646], ["Ga", 0.6667, 0.6667, 0.1646], ["Ga", 0.8333, 1.0, 0.1646], ["Ga", 0.6667, 0.1667, 0.1646], ["Ga", 0.8333, 0.5, 0.1646], ["Ga", 0.0, 0.8333, 0.1646], ["Ga", 1.0, 0.3333, 0.1646], ["N", 0.0, 0.5, 0.1781], ["N", 0.1667, 0.8333, 0.1781], ["N", 0.0, 0.0, 0.1781], ["N", 0.1667, 0.3333, 0.1781], ["N", 0.3333, 0.6667, 0.1781], ["N", 0.3333, 0.1667, 0.1781], ["N", 0.5, 0.5, 0.1781], ["N", 0.6667, 0.8333, 0.1781], ["N", 0.5, 0.0, 0.1781], ["N", 0.6667, 0.3333, 0.1781], ["N", 0.8333, 0.6667, 0.1781], ["N", 0.8333, 0.1667, 0.1781], ["Ga", 0.0, 0.5, 0.2195], ["Ga", 0.1667, 0.8333, 0.2195], ["Ga", 0.0, 0.0, 0.2195], ["Ga", 0.1667, 0.3333, 0.2195], ["Ga", 0.3333, 0.6667, 0.2195], ["Ga", 0.3333, 0.1667, 0.2195], ["Ga", 0.5, 0.5, 0.2195], ["Ga", 0.6667, 0.8333, 0.2195], ["Ga", 0.5, 0.0, 0.2195], ["Ga", 0.6667, 0.3333, 0.2195], ["Ga", 0.8333, 0.6667, 0.2195], ["Ga", 0.8333, 0.1667, 0.2195], ["N", 0.1667, 0.6667, 0.233], ["N", 0.3333, 1.0, 0.233], ["N", 0.1667, 0.1667, 0.233], ["N", 0.3333, 0.5, 0.233], ["N", 0.5, 0.8333, 0.233], ["N", 0.5, 0.3333, 0.233], ["N", 0.6667, 0.6667, 0.233], ["N", 0.8333, 1.0, 0.233], ["N", 0.6667, 0.1667, 0.233], ["N", 0.8333, 0.5, 0.233], ["N", 0.0, 0.8333, 0.233], ["N", 1.0, 0.3333, 0.233], ["H", 0.3333, 1.0, 0.2546], ["H", 0.1667, 0.1667, 0.2546], ["H", 0.3333, 0.5, 0.2546], ["H", 0.5, 0.8333, 0.2546], ["H", 0.6667, 0.6667, 0.2546], ["H", 0.6667, 0.1667, 0.2546], ["H", 0.8333, 0.5, 0.2546], ["H", 0.0, 0.8333, 0.2546], ["H", 1.0, 0.3333, 0.2546], ["O", 0.9941, 0.6162, 0.8509], ["O", 0.8016, 0.1686, 0.6336], ["Si", 0.2065, 0.1489, 0.7776], ["O", 0.1295, 0.7696, 0.7251], ["O", 0.8273, 0.5119, 0.7254], ["Si", 0.0955, 0.3349, 0.7846], ["Si", 0.4808, 0.229, 0.8025], ["O", 0.3636, 0.1537, 0.9637], ["O", 0.3195, 0.121, 0.7942], ["O", 0.0421, 0.2885, 0.7526], ["Si", 0.7145, 0.9177, 0.9374], ["O", 0.5775, 0.7425, 0.6858], ["O", 0.2602, 0.7302, 0.7646], ["O", 0.4628, 0.2808, 0.8893], ["Si", 0.7358, 0.8653, 0.699], ["Si", 0.3416, 0.0055, 0.9535], ["Hf", 0.6608, 0.7422, 0.7634], ["Hf", 0.8653, 0.6241, 0.8243], ["O", 0.912, 0.2404, 0.9315], ["O", 0.9992, 0.1265, 0.6213], ["O", 0.3355, 0.5936, 0.6636], ["O", 0.4741, 0.3442, 0.8236], ["O", 0.2718, 0.7105, 0.9108], ["O", 0.7698, 0.3821, 0.919], ["O", 0.0955, 0.5165, 0.7276], ["O", 0.5442, 0.2897, 0.7181], ["Hf", 0.9944, 0.1587, 0.6629], ["O", 0.7031, 0.8724, 0.7313], ["Si", 0.5639, 0.5115, 0.8267], ["O", 0.8453, 0.2864, 0.7203], ["O", 0.9478, 0.8233, 0.8201], ["O", 0.4675, 0.6838, 0.7751], ["Si", 0.6623, 0.1754, 0.6416], ["O", 0.8702, 0.5312, 0.7904], ["Si", 0.3775, 0.9129, 0.6475], ["O", 0.113, 0.938, 0.6234], ["O", 0.4636, 0.5706, 0.835], ["O", 0.6845, 0.5467, 0.8513], ["O", 0.6855, 0.8016, 0.6306], ["O", 0.5553, 0.5249, 0.7446], ["O", 0.4875, 0.5097, 0.6359], ["Hf", 0.9367, 0.709, 0.7141], ["O", 0.3395, 0.7152, 0.8183], ["Si", 0.1106, 0.4063, 0.8779], ["Hf", 0.676, 0.6613, 0.6539], ["Hf", 0.3149, 0.0842, 0.8881], ["O", 0.5423, 0.147, 0.8203], ["O", 0.1192, 0.0815, 0.6697], ["O", 0.4632, 0.7644, 0.8671], ["O", 0.5774, 0.3102, 0.7761], ["Si", 0.8563, 0.3464, 0.9409], ["O", 0.5745, 0.501, 0.9639], ["O", 0.9644, 0.2818, 0.8065], ["O", 0.0599, 0.3015, 0.6947], ["Si", 0.3414, 0.4516, 0.6561], ["O", 0.6555, 0.3031, 0.6277], ["O", 0.8251, 0.7124, 0.7503], ["O", 0.5187, 0.0293, 0.6292], ["O", 0.2645, 0.2078, 0.7463], ["Hf", 0.1871, 0.5248, 0.9345], ["O", 0.1464, 0.065, 0.9106], ["O", 0.9515, 0.0575, 0.8289], ["O", 0.7659, 0.2809, 0.97], ["O", 0.38, 0.4031, 0.6855], ["Si", 0.9139, 0.1795, 0.8337], ["Si", 0.3201, 0.6591, 0.7858], ["Hf", 0.1086, 0.6967, 0.8838], ["Si", 0.3767, 0.6451, 0.8443], ["O", 0.8699, 0.9608, 0.9241], ["O", 0.296, 0.9812, 0.6624], ["O", 0.6641, 0.5882, 0.7993], ["O", 0.4438, 0.8646, 0.6716], ["O", 0.1793, 0.364, 0.9049], ["O", 0.2579, 0.8916, 0.8727], ["O", 0.9704, 0.514, 0.6321], ["Si", 0.2049, 0.681, 0.7326], ["O", 0.8043, 0.7656, 0.6903], ["O", 0.7788, 0.8852, 0.791], ["O", 0.1725, 0.8833, 0.9602], ["O", 0.0029, 0.267, 0.8617], ["O", 0.1996, 0.3545, 0.6387], ["O", 0.3176, 0.633, 0.9626], ["Si", 0.0108, 0.3468, 0.7232], ["O", 0.7267, 0.9873, 0.9688], ["O", 0.1963, 0.4989, 0.7877], ["O", 0.1915, 0.2693, 0.7944], ["O", 0.0526, 0.0114, 0.7799], ["Hf", 0.7168, 0.3297, 0.6998], ["O", 0.8238, 0.0077, 0.6822], ["Si", 0.418, 0.7221, 0.685], ["O", 0.3283, 0.1884, 0.6308], ["Hf", 0.0052, 0.8805, 0.9354], ["O", 0.0482, 0.488, 0.8965], ["O", 0.6429, 0.1674, 0.6748], ["O", 0.619, 0.9436, 0.916], ["Hf", 0.4176, 0.3565, 0.7242], ["O", 0.75, 0.1178, 0.8407], ["O", 0.4417, 0.9548, 0.9664], ["Hf", 0.4487, 0.8872, 0.8943], ["Si", 0.6366, 0.1664, 0.848], ["O", 0.1637, 0.3395, 0.9591], ["O", 0.8408, 0.7113, 0.959], ["O", 0.7181, 0.3259, 0.8589], ["Hf", 0.7259, 0.4979, 0.7622], ["O", 0.9965, 0.6875, 0.6748], ["O", 0.637, 0.7511, 0.946], ["O", 0.0036, 0.4884, 0.9553], ["O", 0.2294, 0.5241, 0.8581], ["Hf", 0.0578, 0.1826, 0.9313], ["Si", 0.2123, 0.0515, 0.6474], ["Si", 0.8977, 0.5776, 0.6514], ["O", 0.0033, 0.7531, 0.9075], ["Hf", 0.6621, 0.4181, 0.8884], ["O", 0.2901, 0.7965, 0.6237], ["Si", 0.9314, 0.944, 0.8043], ["Si", 0.677, 0.6274, 0.9437], ["O", 0.5238, 0.0698, 0.8724], ["O", 0.3441, 0.7057, 0.7149], ["O", 0.8261, 0.6507, 0.6305], ["O", 0.0419, 0.0487, 0.9636], ["O", 0.6838, 0.583, 0.9122], ["O", 0.7549, 0.4791, 0.6702], ["O", 0.3718, 0.0113, 0.9199]]}, "definitions": "The barrier for holes is the channel's valence edge less the insulator's, and that for electrons is the insulator's conduction edge less the channel's. By our own rule, the glass's valence edge passes over one filled level for every 20 anions, which in oxides usually puts it 0.2 to 0.7 eV under the highest, and with nitrogen can put it further. Its conduction edge passes over up to as many empty levels that are spread over fewer than ten atoms.", "run_times": ["r²SCAN and HSE06 on the channel's crystal (4 atoms): 11 s on 16 vCPUs (Intel Xeon).", "melt, quench and vibrations of the glass with PET-MAD, 6 runs (105 atoms): 2,410 to 2,754 s each on 4 vCPUs (AMD EPYC).", "r²SCAN relaxation of the glass in the DFT code, 6 runs (105 atoms): 123 to 707 s each on 16 vCPUs (AMD EPYC, Intel Xeon).", "levels of the glass in the DFT code, once with HSE06 and twice with dielectric-dependent PBE0, 6 runs (105 atoms): 325 to 522 s each on 16 vCPUs (AMD EPYC).", "melt and quench of the insulator on the channel with PET-MAD, 10 runs (291 atoms): 1,073 to 6,388 s each on 16 vCPUs (AMD EPYC, Intel Xeon).", "r²SCAN relaxation of the stack in the DFT code, 10 runs (381 atoms): 471 to 1,426 s each on 16 vCPUs (AMD EPYC, Intel Xeon)."]}